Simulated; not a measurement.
{"formula": "Na4Ga3Ge3O12Cl", "space_group": "P-43n", "property": "infrared spectrum", "method": {"name": "r²SCAN, from the harmonic vibrations at Γ and the Born charges", "program": "dft", "known_error": "In our tests of r²SCAN on 200 measured infrared and Raman lines of 41 crystals, half of the frequencies were within 1.6% and nine in ten within 7%, soft ones worst, but no intensity was compared with a measurement."}, "notes": ["By symmetry, the optical modes are 4A1 + 10E, seen in Raman spectra alone; 18T2, seen in both Raman and infrared spectra; and 6A2 + 17T1, seen in neither.", "Only a few kinds of bond are examined in naming a mode's motion, so it may also stretch others.", "The lines are at their harmonic, transverse frequencies. Stability away from Γ wasn't calculated. Intensities are areas, averaged over directions and for a mole of the formula as it's written. A relative one has the largest as 100, and is null where symmetry forbids the line. Only the main shares of the kinetic energy are given.", "The remaining notes are on the crystal's structure and ground state.", "The gap in r²SCAN is typically 20 to 30% too narrow, by our tests."], "structure": {"cell": {"a": 9.115}, "sites": [["Na", "8e", 0.1694, 0.1694, 0.1694], ["Ga", "6c", 0.25, 0.5, 0], ["Ge", "6d", 0.25, 0, 0.5], ["O", "24i", 0.0826, 0.3618, 0.6454], ["Cl", "2a", 0, 0, 0]], "relaxed_in": "r²SCAN", "starting_structure": "a calculated one from the Materials Cloud three-dimensional crystals database, as copied in the data set Massive Atomic Diversity"}, "values": {"infrared_active_lines": 18, "strongest_line_cm-1": 779, "its_intensity_km_per_mol": 4976, "total_intensity_km_per_mol": 10344, "highest_polar_longitudinal_frequency_cm-1": 854, "lines": [{"frequency_cm-1": 76, "symmetry": "T1", "relative_intensity": null, "raman_active": false, "kinetic_energy": "Cl 29%, Na 28%, O 18%"}, {"frequency_cm-1": 78, "symmetry": "T2", "relative_intensity": 0, "raman_active": true, "kinetic_energy": "Ga 35%, O 35%, Ge 24%"}, {"frequency_cm-1": 78, "symmetry": "T1", "relative_intensity": null, "raman_active": false, "kinetic_energy": "O 26%, Na 24%, Ge 17%"}, {"frequency_cm-1": 98, "symmetry": "T2", "relative_intensity": 2, "raman_active": true, "kinetic_energy": "Cl 34%, O 34%, Na 20%"}, {"frequency_cm-1": 104, "symmetry": "T1", "relative_intensity": null, "raman_active": false, "kinetic_energy": "O 47%, Na 19%"}, {"frequency_cm-1": 106, "symmetry": "T2", "relative_intensity": 0, "raman_active": true, "kinetic_energy": "O 34%, Cl 28%, Na 18%"}, {"frequency_cm-1": 110, "symmetry": "E", "relative_intensity": null, "raman_active": true, "kinetic_energy": "O 33%, Ga 29%, Ge 21%"}, {"frequency_cm-1": 110, "symmetry": "A2", "relative_intensity": null, "raman_active": false, "kinetic_energy": "Ga 46%, Ge 42%"}, {"frequency_cm-1": 120, "symmetry": "T2", "relative_intensity": 0, "raman_active": true, "kinetic_energy": "Ge 32%, Ga 30%, Na 19%"}, {"frequency_cm-1": 149, "symmetry": "T1", "relative_intensity": null, "raman_active": false, "kinetic_energy": "O 37%, Ge 28%, Na 21%"}, {"frequency_cm-1": 160, "symmetry": "T1", "relative_intensity": null, "raman_active": false, "kinetic_energy": "O 26%, Ga 24%, Cl 24%"}, {"frequency_cm-1": 175, "symmetry": "T1", "relative_intensity": null, "raman_active": false, "kinetic_energy": "Na 54%, O 41%"}, {"frequency_cm-1": 178, "symmetry": "E", "relative_intensity": null, "raman_active": true, "kinetic_energy": "Na 86%"}, {"frequency_cm-1": 181, "symmetry": "T2", "relative_intensity": 2, "raman_active": true, "kinetic_energy": "Na 56%, O 24%"}, {"frequency_cm-1": 188, "symmetry": "T2", "relative_intensity": 2, "raman_active": true, "kinetic_energy": "Na 52%, Ga 19%, O 18%"}, {"frequency_cm-1": 190, "symmetry": "A1", "relative_intensity": null, "raman_active": true, "kinetic_energy": "Na 70%, O 30%"}, {"frequency_cm-1": 195, "symmetry": "T1", "relative_intensity": null, "raman_active": false, "kinetic_energy": "O 35%, Na 35%, Ga 19%"}, {"frequency_cm-1": 201, "symmetry": "T1", "relative_intensity": null, "raman_active": false, "kinetic_energy": "O 67%"}, {"frequency_cm-1": 205, "symmetry": "A2", "relative_intensity": null, "raman_active": false, "kinetic_energy": "Na 72%, O 19%"}, {"frequency_cm-1": 210, "symmetry": "T2", "relative_intensity": 9, "raman_active": true, "kinetic_energy": "Na 56%, Cl 21%, O 19%"}, {"frequency_cm-1": 213, "symmetry": "E", "relative_intensity": null, "raman_active": true, "kinetic_energy": "Na 52%, O 28%, Ge 19%"}, {"frequency_cm-1": 219, "symmetry": "E", "relative_intensity": null, "raman_active": true, "kinetic_energy": "O 40%, Na 38%, Ga 17%"}, {"frequency_cm-1": 227, "symmetry": "T2", "relative_intensity": 4, "raman_active": true, "kinetic_energy": "O 51%, Na 22%, Ga 21%"}, {"frequency_cm-1": 243, "symmetry": "T1", "relative_intensity": null, "raman_active": false, "kinetic_energy": "Na 49%, O 30%"}, {"frequency_cm-1": 248, "symmetry": "T2", "relative_intensity": 2, "raman_active": true, "kinetic_energy": "O 69%, Ga 21%"}, {"frequency_cm-1": 250, "symmetry": "A1", "relative_intensity": null, "raman_active": true, "kinetic_energy": "O 72%, Na 28%"}, {"frequency_cm-1": 266, "symmetry": "T1", "relative_intensity": null, "raman_active": false, "kinetic_energy": "O 33%, Na 29%, Ge 25%"}, {"frequency_cm-1": 274, "symmetry": "A2", "relative_intensity": null, "raman_active": false, "kinetic_energy": "O 39%, Na 27%, Ga 19%"}, {"frequency_cm-1": 282, "symmetry": "E", "relative_intensity": null, "raman_active": true, "kinetic_energy": "O 70%, Ga 24%"}, {"frequency_cm-1": 283, "symmetry": "T2", "relative_intensity": 13, "raman_active": true, "kinetic_energy": "O 33%, Ga 31%, Ge 28%"}, {"frequency_cm-1": 296, "symmetry": "T2", "relative_intensity": 6, "raman_active": true, "kinetic_energy": "O 38%, Ge 30%, Ga 18%"}, {"frequency_cm-1": 301, "symmetry": "T1", "relative_intensity": null, "raman_active": false, "kinetic_energy": "O 40%, Na 22%, Ge 20%"}, {"frequency_cm-1": 303, "symmetry": "T2", "relative_intensity": 3, "raman_active": true, "kinetic_energy": "Ge 45%, O 22%, Ga 22%"}, {"frequency_cm-1": 357, "symmetry": "E", "relative_intensity": null, "raman_active": true, "kinetic_energy": "O 57%, Ge 27%"}, {"frequency_cm-1": 380, "symmetry": "A2", "relative_intensity": null, "raman_active": false, "kinetic_energy": "O 60%, Ge 23%, Ga 16%"}, {"frequency_cm-1": 477, "symmetry": "A1", "relative_intensity": null, "raman_active": true, "kinetic_energy": "O 98%"}, {"frequency_cm-1": 478, "symmetry": "E", "relative_intensity": null, "raman_active": true, "kinetic_energy": "O 93%"}, {"frequency_cm-1": 479, "symmetry": "T1", "relative_intensity": null, "raman_active": false, "kinetic_energy": "O 80%, Ga 17%"}, {"frequency_cm-1": 511, "symmetry": "T1", "relative_intensity": null, "raman_active": false, "kinetic_energy": "O 78%, Ge 17%"}, {"frequency_cm-1": 516, "symmetry": "E", "relative_intensity": null, "raman_active": true, "kinetic_energy": "O 89%"}, {"frequency_cm-1": 522, "symmetry": "T2", "relative_intensity": 9, "raman_active": true, "kinetic_energy": "O 76%, Ga 15%"}, {"frequency_cm-1": 538, "symmetry": "T2", "relative_intensity": 31, "raman_active": true, "kinetic_energy": "O 68%, Ge 17%"}, {"frequency_cm-1": 546, "symmetry": "A2", "relative_intensity": null, "raman_active": false, "kinetic_energy": "O 82%"}, {"frequency_cm-1": 560, "symmetry": "T2", "relative_intensity": 7, "raman_active": true, "kinetic_energy": "O 73%"}, {"frequency_cm-1": 563, "symmetry": "T1", "relative_intensity": null, "raman_active": false, "kinetic_energy": "O 71%, Ga 16%"}, {"frequency_cm-1": 756, "symmetry": "A2", "relative_intensity": null, "raman_active": false, "kinetic_energy": "O 87%", "motion": "stretches Ge–O"}, {"frequency_cm-1": 775, "symmetry": "T2", "relative_intensity": 16, "raman_active": true, "kinetic_energy": "O 88%", "motion": "stretches Ge–O"}, {"frequency_cm-1": 779, "symmetry": "T2", "relative_intensity": 100, "raman_active": true, "kinetic_energy": "O 88%", "motion": "stretches Ge–O and Ga–O"}, {"frequency_cm-1": 792, "symmetry": "T1", "relative_intensity": null, "raman_active": false, "kinetic_energy": "O 88%", "motion": "stretches Ge–O and Ga–O"}, {"frequency_cm-1": 793, "symmetry": "T2", "relative_intensity": 2, "raman_active": true, "kinetic_energy": "O 88%", "motion": "stretches Ge–O and Ga–O"}, {"frequency_cm-1": 851, "symmetry": "E", "relative_intensity": null, "raman_active": true, "kinetic_energy": "O 91%", "motion": "stretches Ge–O and Ga–O"}, {"frequency_cm-1": 859, "symmetry": "A1", "relative_intensity": null, "raman_active": true, "kinetic_energy": "O 100%", "motion": "stretches Ge–O and Ga–O"}, {"frequency_cm-1": 861, "symmetry": "T1", "relative_intensity": null, "raman_active": false, "kinetic_energy": "O 95%", "motion": "stretches Ge–O and Ga–O"}, {"frequency_cm-1": 864, "symmetry": "E", "relative_intensity": null, "raman_active": true, "kinetic_energy": "O 93%", "motion": "stretches Ge–O and Ga–O"}, {"frequency_cm-1": 876, "symmetry": "T1", "relative_intensity": null, "raman_active": false, "kinetic_energy": "O 89%", "motion": "stretches Ge–O"}]}, "ground_state": {"method": "r²SCAN", "program": "dft", "energy_above_hull_meV_per_atom": 0, "magnetic_order": "none"}, "notes_on_the_results": {"notes": ["The Born charges, as means over directions and each element's atoms, are 1.04 for Na, 2.74 for Ga, 3.09 for Ge, −1.72 for O and −1.00 for Cl. A line's dipole needn't follow from the mean Born charges, since their principal values run from −2.70 to −1.14 for O. A flat surface's strongest phonon polariton, at which the permittivity is −1, lies at 831 cm⁻¹."]}, "run_times": {"this_property": ["r²SCAN DFPT Γ-point phonons, permittivity and Born charges with their ground state (46 atoms, 3×3×3 k-mesh, further k-points of its own for the field's response): 3.5 min on 16 vCPUs (Intel Xeon)."]}}